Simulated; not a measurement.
{"formula": "Co2RhAl3", "space_group": "P4/mmm", "property": "Bader charges", "method": {"name": "r²SCAN, with Bader's analysis of the density", "program": "our DFT code", "known_error": "In our tests on over 100 crystals, our DFT code's and VASP's mean charges of an element differed by 0.01 e in the median, and by about 0.3 e at most, in perchlorates, where our DFT code's match a calculation with all the electrons."}, "notes": ["Sites are numbered by element in the order of the structure's list, and are given only where an element's atoms differ by 0.05 e or more.", "A Bader charge is not an oxidation state: in a salt it's usually smaller, and in an alloy it also counts how the atoms share the space.", "Our own script averages the atoms' charges, and gives any maximum of the density on a bond between two like atoms of a non-metal or metalloid to those atoms.", "Electrons between the atoms, as in an electride, count as an atom's unless the density has a maximum there.", "The remaining notes are on the crystal's structure and ground state.", "r²SCAN puts the magnetic metals Cr, Fe and Co too low in energy beside many of their compounds, so one that has been made can seem unstable, most of all where that element is among its competing phases.", "r²SCAN can give a metal moments that are too large, or that the real one lacks, and can choose the wrong order."], "values": {"mean_charges_e": {"Co": -1.96, "Rh": -2.14, "Al": 2.02}, "charges_of_unlike_sites_e": {"Al1": 1.97, "Al2": 2.04}, "mean_basin_volumes_Å3": {"Co": 17.9, "Rh": 21.1, "Al": 5.1}}, "structure": {"cell": {"a": 2.901, "c": 8.567}, "sites": [["Co", "2g", 0, 0, 0.3388], ["Rh", "1a", 0, 0, 0], ["Al", "1d", 0.5, 0.5, 0.5], ["Al", "2h", 0.5, 0.5, 0.1791]], "relaxed_in": "r²SCAN", "starting_structure": "a calculated one from the Alexandria database"}, "ground_state": {"method": "r²SCAN", "program": "our DFT code", "energy_above_hull_meV_per_atom": 8, "magnetic_order": "antiferromagnetic"}, "run_times": {"this_property": ["Our DFT code, r²SCAN single point with Bader charges (6 atoms, 1,152 k-points, spin-polarised): 81 s on 4 vCPUs (AMD EPYC)."]}}